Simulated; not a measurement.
{"material": "amorphous SiO₂/largely crystalline HfO₂ with an oxide layer of 75% Mo and 25% P", "family": "dipole layers between amorphous silica and largely crystalline hafnia", "design": {"dopant": "Mo", "codopant": "P", "share": 25}, "added_cations_1e14_per_cm2": {"Mo": 5.44, "P": 1.81}, "method": "Learned potentials made this structure. NEP89 quenched the two films, and PET-MAD relaxed them, and then, with every mass set to 25 u, melted the middle of the stack at 5000 K, held it at 3200 K for 4.5 ps, cooled it to 1400 K in 9 ps and then to 100 K, and relaxed it. r²SCAN at 500 eV (PAW, Γ point, dipole correction) then relaxed it for up to 12 steps, towards 0.12 eV/Å. Atoms tagged 0 stayed where the potentials put them, and those tagged 2 moved as one body. The undoped stacks' and crystalline oxides' values were calculated beforehand in the DFT code, with the same PAW files. A threshold shift is the vacuum step of a blank, which is the same stack with a layer of HfO₂, less this stack's. In trials with P alone, no chain of bonds joined the silica to the hafnia in 3 of 16 cells. The shift of such a cell is that of two separate faces with the oxide between them, and not of a bonded gate stack.", "check_against_measurements": "This method missed its check: for six elements, differences between mean shifts were 0.32 V off, where 0.25 was allowed and predicting no change gives 0.44. That supports a large change's direction, and not its size. The other quantities are unchecked. No measured shift was compared for Mo. No measured shift was compared for P.", "limits": "There is no silicon channel, gate metal or fixed charge, and the layer was put at the interface by hand. The potentials have no explicit long-range electrostatics. PET-MAD's energies favour large dipoles more than r²SCAN's do, so it probably exaggerates differences between layers. The slab's free faces can set its gap. The melt's height is fixed by an assumed volume for each oxide, which the added thickness mostly repeats.", "note": "This is one small glass. Its step scatters from glass to glass by 0.6 to 1.2 V, depending on the layer, so only the mean of many is a prediction. A state's shares are as the DFT code divides it among the atoms, and another division would give other shares.", "zero_of_the_shifts": "The blank only adds HfO₂ to HfO₂, which should shift nothing, yet its vacuum step lies 0.26 ± 0.05 V from that of the stack with no layer, for an unknown cause. So the zero of these shifts is unsure by about that much, and those from the blank were mostly more negative than the measured ones. This layer's mean shift is negative from the blank and positive from the stack with no layer, so the calculation doesn't show which way it moves a threshold.", "r2SCAN": {"vacuum_step_hafnia_less_silica_eV": -0.268, "slab_gap_eV": 1.92, "highest_filled_state_shares": {"O": 0.95, "Si": 0.0, "Hf": 0.05, "Mo": 0.0, "P": 0.0}, "lowest_empty_state_shares": {"O": 0.38, "Si": 0.01, "Hf": 0.01, "Mo": 0.58, "P": 0.01}, "threshold_shift_V": -1.232, "largest_force_left_eV_per_angstrom": 0.121, "dopants": {"Mo": {"effective_coordination_number": 4.16, "oxygen_bond_angstrom": 1.793, "share_of_its_oxygens_on_Si": 0.12, "share_of_its_oxygens_on_Hf": 0.46}, "P": {"effective_coordination_number": 3.92, "oxygen_bond_angstrom": 1.538, "share_of_its_oxygens_on_Si": 0.12, "share_of_its_oxygens_on_Hf": 0.25}}, "Si_O_Si_bridges": 46, "oxygens_on_one_Si": 4, "O_O_bonds": 0}, "structure_from_the_learned_potentials": {"cell_angstrom": [10.5, 10.5, 31.0], "elements": "O Si O O O O Si O O O Si O O O Si O O Si O Si O Si O O O Si O Si Si O Si Si O O O O Si O O O O O Si O O O O O Si Si Si Si O O O O O O O O Si O O Si Si Si O O Si O Si O O Hf O Hf Hf Hf Hf O Hf O Hf Hf O O Hf O Hf O Hf O Hf O O Hf O O O Hf O Hf O O O O O O O O O O Hf O O O O O O O O O O O Hf Hf Hf O Hf O O Hf O O O O Hf O Hf O Hf O O O Mo Mo O O P O O O O O O O O O O O O O O Mo Mo O O O O O Mo O P O Mo", "tags": "0101000010011010010001010111010000100011110111101101010110111110100100111122112212211212121122221111122122211221212221111222122111121211122221211111111111111111111111111111111", "positions_angstrom": [[2.121, 7.28, 5.342], [6.27, 8.418, 10.011], [10.264, 1.556, 8.078], [5.963, 1.109, 12.17], [2.691, 8.242, 7.832], [8.355, 8.876, 6.897], [4.831, 10.38, 6.226], [0.05, 10.174, 6.117], [3.973, 9.937, 12.155], [6.27, 8.581, 8.465], [0.687, 0.964, 6.854], [1.602, 8.866, 12.15], [1.493, 2.442, 9.96], [10.127, 7.461, 5.714], [0.974, 7.508, 11.581], [0.096, 8.623, 8.129], [5.405, 4.219, 6.492], [4.993, 5.856, 10.249], [1.073, 3.748, 7.682], [0.381, 2.865, 8.837], [3.674, 9.359, 5.648], [9.12, 3.013, 11.23], [3.021, 3.514, 5.819], [7.725, 7.878, 10.441], [0.8, 4.905, 5.359], [4.866, 4.824, 14.398], [2.705, 5.476, 16.306], [4.893, 0.306, 11.186], [0.868, 6.426, 5.926], [3.506, 5.385, 10.638], [1.425, 3.586, 6.107], [3.498, 0.993, 8.449], [4.831, 1.484, 5.752], [4.603, 10.494, 7.819], [6.025, 9.914, 10.491], [6.742, 6.724, 6.735], [9.913, 8.779, 6.667], [4.023, 2.496, 8.051], [3.852, 0.919, 10.067], [2.426, 3.591, 12.164], [7.976, 9.531, 12.402], [8.304, 4.184, 11.992], [6.857, 8.356, 6.979], [3.814, 7.653, 16.899], [1.572, 6.165, 12.273], [9.623, 3.46, 9.725], [6.091, 5.138, 11.179], [1.055, 6.288, 7.545], [2.827, 5.152, 12.092], [7.111, 5.192, 12.429], [1.317, 7.613, 8.435], [8.326, 7.969, 11.938], [0.813, 2.128, 5.704], [9.897, 7.652, 11.887], [2.126, 0.716, 7.596], [5.085, 5.813, 15.71], [1.859, 0.999, 12.201], [6.137, 9.443, 5.983], [8.327, 1.572, 11.2], [1.332, 7.359, 10.01], [2.468, 10.092, 12.702], [10.461, 2.751, 12.096], [3.927, 5.431, 13.237], [5.452, 5.758, 7.106], [7.54, 0.636, 12.279], [3.242, 7.932, 6.314], [4.287, 6.706, 6.499], [5.088, 7.452, 10.518], [4.372, 2.923, 6.508], [5.309, 5.519, 8.712], [1.464, 2.431, 11.602], [7.626, 6.723, 12.749], [7.646, 1.976, 21.206], [10.016, 2.92, 18.113], [2.557, 3.4, 23.636], [4.308, 4.814, 24.122], [4.197, 5.929, 20.262], [9.523, 3.181, 21.447], [4.307, 10.062, 24.136], [6.062, 5.926, 23.842], [5.925, 8.638, 21.517], [9.556, 3.396, 23.64], [0.807, 4.812, 24.122], [2.514, 8.453, 21.52], [0.713, 7.354, 21.649], [2.557, 0.674, 23.84], [9.355, 8.218, 21.548], [4.306, 8.688, 25.607], [0.909, 0.539, 20.372], [7.803, 3.439, 25.595], [4.189, 0.717, 20.45], [0.397, 6.55, 18.25], [9.558, 2.146, 25.224], [2.557, 8.648, 23.652], [4.304, 3.442, 25.593], [0.808, 10.06, 24.136], [0.731, 2.047, 21.753], [6.343, 5.105, 20.142], [5.117, 9.9, 15.577], [0.875, 5.849, 20.247], [5.661, 7.427, 19.752], [7.809, 4.812, 24.126], [0.807, 6.246, 25.653], [7.834, 9.752, 22.012], [4.308, 1.003, 25.652], [6.054, 3.402, 23.638], [6.055, 8.65, 23.652], [7.42, 7.161, 21.753], [9.825, 9.678, 20.167], [0.808, 1.002, 25.654], [0.81, 3.441, 25.593], [9.641, 1.666, 19.751], [2.558, 7.393, 25.231], [4.366, 4.611, 21.893], [7.813, 6.246, 25.656], [9.557, 0.669, 23.844], [6.06, 0.674, 23.842], [0.983, 9.893, 22.047], [2.544, 4.617, 20.082], [2.417, 1.633, 16.075], [0.746, 4.594, 21.973], [9.559, 5.924, 23.838], [9.556, 8.646, 23.651], [4.307, 6.247, 25.651], [6.145, 3.396, 21.511], [7.806, 10.06, 24.138], [6.058, 2.15, 25.223], [10.21, 4.12, 19.694], [2.52, 3.223, 21.518], [7.892, 4.35, 22.045], [2.521, 1.859, 19.987], [2.558, 2.151, 25.222], [4.231, 9.864, 22.029], [2.556, 5.926, 23.837], [4.289, 7.35, 21.777], [5.409, 2.447, 19.51], [8.022, 0.207, 20.148], [7.808, 1.001, 25.657], [9.559, 7.392, 25.231], [0.808, 8.688, 25.607], [6.059, 7.395, 25.233], [2.538, 7.082, 19.966], [7.803, 8.686, 25.609], [8.899, 1.983, 16.427], [6.604, 2.362, 18.105], [9.568, 6.233, 17.124], [5.884, 2.571, 16.592], [0.345, 0.362, 15.434], [1.458, 0.532, 16.592], [7.93, 6.396, 18.027], [8.154, 1.165, 13.742], [3.991, 3.581, 15.015], [2.547, 10.081, 14.306], [1.408, 3.517, 17.484], [0.679, 0.998, 17.834], [7.343, 0.746, 18.244], [5.952, 10.261, 20.21], [8.223, 9.85, 15.948], [6.34, 4.618, 13.756], [9.661, 4.527, 16.692], [9.239, 6.442, 20.354], [7.944, 3.487, 18.38], [4.438, 5.562, 18.142], [8.996, 0.672, 15.296], [2.296, 3.585, 15.923], [1.117, 3.734, 14.759], [4.361, 2.111, 21.831], [2.209, 9.751, 16.818], [2.623, 9.867, 20.038], [9.681, 7.216, 15.751], [7.407, 6.659, 19.836], [7.805, 8.489, 19.735], [4.016, 6.142, 16.823], [3.939, 7.873, 14.234], [3.682, 9.026, 15.435]]}, "structure_after_r2SCAN": {"cell_angstrom": [10.5, 10.5, 31.0], "elements": "O Si O O O O Si O O O Si O O O Si O O Si O Si O Si O O O Si O Si Si O Si Si O O O O Si O O O O O Si O O O O O Si Si Si Si O O O O O O O O Si O O Si Si Si O O Si O Si O O Hf O Hf Hf Hf Hf O Hf O Hf Hf O O Hf O Hf O Hf O Hf O O Hf O O O Hf O Hf O O O O O O O O O O Hf O O O O O O O O O O O Hf Hf Hf O Hf O O Hf O O O O Hf O Hf O Hf O O O Mo Mo O O P O O O O O O O O O O O O O O Mo Mo O O O O O Mo O P O Mo", "tags": "0101000010011010010001010111010000100011110111101101010110111110100100111122112212211212121122221111122122211221212221111222122111121211122221211111111111111111111111111111111", "positions_angstrom": [[2.121, 7.28, 5.342], [6.24, 8.437, 10.013], [10.264, 1.556, 8.078], [5.963, 1.146, 12.154], [2.691, 8.242, 7.832], [8.355, 8.876, 6.897], [4.831, 10.38, 6.226], [0.05, 10.174, 6.117], [3.947, 10.004, 12.168], [6.27, 8.581, 8.465], [0.687, 0.964, 6.854], [1.607, 8.892, 12.15], [1.482, 2.464, 9.98], [10.127, 7.461, 5.714], [0.948, 7.55, 11.577], [0.096, 8.623, 8.129], [5.405, 4.219, 6.492], [4.97, 5.874, 10.244], [1.073, 3.748, 7.682], [0.381, 2.865, 8.837], [3.674, 9.359, 5.648], [9.115, 3.058, 11.243], [3.021, 3.514, 5.819], [7.691, 7.908, 10.457], [0.8, 4.905, 5.359], [4.792, 4.994, 14.398], [2.641, 5.709, 16.287], [4.882, 0.341, 11.191], [0.868, 6.426, 5.926], [3.482, 5.405, 10.629], [1.425, 3.586, 6.107], [3.498, 0.993, 8.449], [4.831, 1.484, 5.752], [4.603, 10.494, 7.819], [5.982, 9.927, 10.485], [6.742, 6.724, 6.735], [9.913, 8.779, 6.667], [4.023, 2.496, 8.051], [3.837, 0.938, 10.064], [2.45, 3.634, 12.186], [7.955, 9.576, 12.412], [8.263, 4.208, 12.002], [6.857, 8.356, 6.979], [3.724, 7.892, 16.814], [1.508, 6.182, 12.244], [9.616, 3.468, 9.722], [6.071, 5.177, 11.18], [1.055, 6.288, 7.545], [2.801, 5.212, 12.092], [7.079, 5.236, 12.441], [1.317, 7.613, 8.435], [8.301, 8.016, 11.949], [0.813, 2.128, 5.704], [9.874, 7.719, 11.863], [2.126, 0.716, 7.596], [5.006, 6.021, 15.682], [1.82, 1.042, 12.242], [6.137, 9.443, 5.983], [8.35, 1.602, 11.236], [1.327, 7.394, 10.01], [2.447, 10.131, 12.726], [10.465, 2.847, 12.108], [3.872, 5.649, 13.226], [5.452, 5.758, 7.106], [7.54, 0.684, 12.318], [3.242, 7.932, 6.314], [4.287, 6.706, 6.499], [5.046, 7.474, 10.495], [4.372, 2.923, 6.508], [5.309, 5.519, 8.712], [1.462, 2.483, 11.628], [7.618, 6.757, 12.75], [7.516, 2.464, 21.176], [9.906, 3.332, 18.124], [2.432, 3.866, 23.647], [4.182, 5.28, 24.133], [4.088, 6.389, 20.268], [9.404, 3.658, 21.45], [4.182, 10.528, 24.146], [5.937, 6.392, 23.853], [5.777, 9.098, 21.533], [9.431, 3.863, 23.651], [0.682, 5.278, 24.133], [2.396, 8.91, 21.533], [0.621, 7.807, 21.683], [2.432, 1.14, 23.85], [9.274, 8.68, 21.571], [4.181, 9.154, 25.618], [0.779, 0.991, 20.389], [7.678, 3.905, 25.606], [4.066, 1.193, 20.47], [0.298, 6.984, 18.224], [9.433, 2.612, 25.235], [2.431, 9.114, 23.663], [4.179, 3.908, 25.604], [0.683, 10.526, 24.146], [0.593, 2.507, 21.764], [6.223, 5.601, 20.159], [4.85, 10.622, 16.129], [0.753, 6.322, 20.249], [5.513, 7.913, 19.748], [7.684, 5.278, 24.136], [0.682, 6.712, 25.664], [7.71, 10.205, 21.994], [4.183, 1.469, 25.663], [5.929, 3.868, 23.649], [5.93, 9.116, 23.663], [7.317, 7.656, 21.729], [9.692, 10.122, 20.172], [0.683, 1.468, 25.665], [0.685, 3.907, 25.604], [9.516, 2.108, 19.749], [2.433, 7.859, 25.242], [4.239, 5.076, 21.899], [7.688, 6.712, 25.666], [9.432, 1.135, 23.855], [5.934, 1.141, 23.852], [0.833, 10.337, 22.055], [2.427, 5.082, 20.089], [2.173, 1.874, 15.958], [0.612, 5.056, 21.97], [9.434, 6.39, 23.848], [9.43, 9.112, 23.662], [4.182, 6.713, 25.662], [6.028, 3.897, 21.517], [7.681, 10.526, 24.148], [5.933, 2.616, 25.234], [10.122, 4.558, 19.674], [2.39, 3.691, 21.527], [7.778, 4.824, 22.053], [2.385, 2.326, 20.012], [2.433, 2.617, 25.232], [4.097, 10.329, 22.04], [2.431, 6.392, 23.848], [4.166, 7.8, 21.799], [5.254, 2.966, 19.528], [7.884, 0.668, 20.156], [7.683, 1.467, 25.668], [9.434, 7.858, 25.242], [0.683, 9.154, 25.618], [5.934, 7.861, 25.244], [2.425, 7.548, 19.97], [7.678, 9.152, 25.62], [8.85, 2.29, 16.418], [6.463, 2.871, 18.142], [9.463, 6.627, 17.124], [5.766, 3.1, 16.619], [0.184, 0.434, 15.547], [1.325, 0.767, 16.645], [7.85, 6.8, 18.041], [8.093, 1.226, 13.786], [3.864, 3.784, 14.972], [2.529, 10.063, 14.328], [1.317, 3.801, 17.446], [0.578, 1.326, 17.864], [7.161, 1.242, 18.266], [5.82, 10.731, 20.238], [8.003, 10.174, 16.181], [6.26, 4.717, 13.761], [9.588, 4.918, 16.695], [9.159, 6.946, 20.364], [7.864, 3.927, 18.38], [4.366, 5.888, 18.14], [8.87, 0.872, 15.421], [2.165, 3.82, 15.871], [0.994, 4.083, 14.716], [4.234, 2.575, 21.846], [2.142, 10.051, 16.908], [2.497, 10.334, 20.062], [9.537, 7.592, 15.732], [7.289, 7.194, 19.822], [7.662, 8.977, 19.616], [3.941, 6.375, 16.792], [4.752, 8.563, 14.442], [3.825, 9.407, 15.574]]}, "run_times": ["melt and quench of 2 cells with the learned potential PET-MAD, 64 runs (175 atoms): 2,249 to 5,786 s each on 4 vCPUs (AMD EPYC, Intel Xeon).", "r²SCAN relaxation, 127 runs (175 atoms): 171 to 1,363 s each on 16 vCPUs (AMD EPYC, Intel Xeon).", "HSE06 single point, 3 runs (175 atoms): 626 to 751 s each on 16 vCPUs (AMD EPYC).", "r²SCAN relaxation (175 atoms): 1,046 s on 16 vCPUs (Intel Xeon)."]}